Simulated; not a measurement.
{"formula": "LaRhIn5", "space_group": "P4/mmm", "property": "shifts of the vibrations at Γ with pressure", "method": {"name": "harmonic modes at Γ, from force constants by perturbation theory in r²SCAN, in cells with 2% less and more volume, with the shape and atoms relaxed", "program": "The DFT code, with our own scripts for the modes and their slopes", "known_error": "In our only test on a metal, Sb, the slope was nearly twice the measured one, while in 14 insulators without moments, half of 62 measured slopes, all under 10 cm⁻¹ per GPa, were met within 0.4."}, "notes": ["A Grüneisen parameter is −d ln ν/d ln V, and a slope is that times the frequency over the bulk modulus, both at zero pressure and 0 K.", "In our tests, two codes' Grüneisen parameters differed by up to 0.15 for lines above 170 cm⁻¹, and mostly by up to 0.4 for those from 90 to 150, and none under 90 was compared. For a line near 90 cm⁻¹ that pressure softens fast, they were −5.9 and −4.4.", "In our tests on 20 non-magnetic metals in r²SCAN, 1.5 times the k-points along each axis changed the highest line's Grüneisen parameter by 3% or less in 18, and by 10 and 14% in the other two.", "The k-points can move a metal's low modes far: in our tests a denser mesh raised one by half in one metal, and made a large imaginary one real in another."], "caution": "Some of these results are doubtful; see the notes after them.", "structure": {"cell": {"a": 4.704, "c": 7.646}, "sites": [["La", "1a", 0, 0, 0], ["Rh", "1b", 0, 0, 0.5], ["In", "1c", 0.5, 0.5, 0], ["In", "4i", 0, 0.5, 0.3084]], "relaxed_in": "r²SCAN", "starting_structure": "a calculated one from the Materials Project"}, "values": {"highest_mode_slope_cm-1_per_GPa": 5.4, "highest_mode_gruneisen_parameter": 2.2, "least_gruneisen_parameter_of_modes_from_50_cm-1": 1.0, "modes": [{"frequency_cm-1": 64, "symmetry": "Eg", "allowed_in": "Raman", "gruneisen_parameter": 1.2, "slope_cm-1_per_GPa": 1.1, "kinetic_energy_and_motion": "In 100%"}, {"frequency_cm-1": 77, "symmetry": "A2u", "allowed_in": "infrared", "gruneisen_parameter": 2.5, "slope_cm-1_per_GPa": 2.7, "kinetic_energy_and_motion": "In 89%"}, {"frequency_cm-1": 78, "symmetry": "Eu", "allowed_in": "infrared", "gruneisen_parameter": 2.3, "slope_cm-1_per_GPa": 2.5, "kinetic_energy_and_motion": "In 70%, La 24%"}, {"frequency_cm-1": 84, "symmetry": "B2u", "allowed_in": "neither Raman nor infrared", "gruneisen_parameter": 2.3, "slope_cm-1_per_GPa": 2.6, "kinetic_energy_and_motion": "In 100%"}, {"frequency_cm-1": 95, "symmetry": "Eu", "allowed_in": "infrared", "gruneisen_parameter": 1.0, "slope_cm-1_per_GPa": 1.4, "kinetic_energy_and_motion": "In 78%, Rh 19%"}, {"frequency_cm-1": 127, "symmetry": "A2u", "allowed_in": "infrared", "gruneisen_parameter": 2.3, "slope_cm-1_per_GPa": 4.1, "kinetic_energy_and_motion": "La 69%, Rh 23%"}, {"frequency_cm-1": 130, "symmetry": "Eg", "allowed_in": "Raman", "gruneisen_parameter": 2.1, "slope_cm-1_per_GPa": 3.7, "kinetic_energy_and_motion": "In 100%"}, {"frequency_cm-1": 143, "symmetry": "Eu", "allowed_in": "infrared", "gruneisen_parameter": 1.9, "slope_cm-1_per_GPa": 3.7, "kinetic_energy_and_motion": "La 48%, In 34%, Rh 18%"}, {"frequency_cm-1": 148, "symmetry": "B1g", "allowed_in": "Raman", "gruneisen_parameter": 1.1, "slope_cm-1_per_GPa": 2.3, "kinetic_energy_and_motion": "In 100%"}, {"frequency_cm-1": 149, "symmetry": "A2u", "allowed_in": "infrared", "gruneisen_parameter": 2.2, "slope_cm-1_per_GPa": 4.6, "kinetic_energy_and_motion": "Rh 61%, In 32%"}, {"frequency_cm-1": 165, "symmetry": "A1g", "allowed_in": "Raman", "gruneisen_parameter": 1.1, "slope_cm-1_per_GPa": 2.6, "kinetic_energy_and_motion": "In 100%"}, {"frequency_cm-1": 179, "symmetry": "Eu", "allowed_in": "infrared", "gruneisen_parameter": 2.2, "slope_cm-1_per_GPa": 5.4, "kinetic_energy_and_motion": "In 47%, Rh 45%"}], "bulk_modulus_GPa": 73, "percent_change_of_axes_for_1_percent_of_volume": {"a": 0.34, "c": 0.33}}, "ground_state": {"method": "r²SCAN", "program": "dft", "energy_above_hull_meV_per_atom": 0, "magnetic_order": "none"}, "notes_on_the_results": {"notes": ["If it's really a metal, free electrons largely hide the infrared lines.", "A separate calculation of its harmonic spectrum, by frozen waves, found no imaginary mode at its own wavevectors."]}, "run_times": {"this_property": ["r²SCAN relaxation in a fixed cell, 5 runs (7 atoms, 512 k-points): from 7 s (1 step) to 12 s (3 steps) on 16 vCPUs (AMD EPYC), summing to 47 s.", "r²SCAN DFPT Γ-point phonons with their ground state, 3 runs (7 atoms, 512 k-points): 4.9 to 5.7 min each on 16 vCPUs (AMD EPYC), summing to 16 min.", "Together these used 4.4 vCPU-hours."]}}